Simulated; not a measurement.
{"formula": "Be2(BO3)(OH)", "space_group": "Pbca", "property": "the electronic and static permittivities, Born charges and optical vibrations at Γ", "method": {"name": "the dielectric response, starting from the crystal as relaxed in PBE+D3", "program": "our DFT code", "run_in": "PBE+D3", "as_run": ["Our DFT code calculated the response to a field and the vibrations at Γ by perturbation theory in PBE+D3, for the relaxed crystal."], "by_quantity": ["birefringence: PBE+D3, of the electrons alone, at long wavelengths; in size", "refractive index: PBE+D3, of the electrons alone, at long wavelengths"], "in_general": "Perturbation theory gives the electronic permittivity and, except in most magnets, the Born charges. Where it can't take the ground state's functional, another stands in. Harmonic vibrations give the ions' part. Against measurements, r²SCAN's electronic permittivity was typically 5% off (HSE06's 2%), at worst 31% high or 66% low, and the top frequency 3%. Across 120 crystals, r²SCAN's static permittivity was typically 4% off below 20, and 21% above. Our DFT code gives the electrons' response and force constants. A repeat uses VASP. Our own scripts take slopes where runs give only forces or Berry phases, impose symmetry and sum rules, find the modes, and apply Gonze and Lee's formulas."}, "notes": ["Our DFT code calculated the response to a field and the vibrations at Γ by perturbation theory in PBE+D3, for the relaxed crystal."], "structure": {"cell": {"a": 4.442, "b": 9.778, "c": 12.093}, "sites": [["Be", "8c", 0.2226, 0.2347, 0.0684], ["Be", "8c", 0.2396, -0.0016, 0.1889], ["H", "8c", 0.0369, 0.1882, 0.7257], ["B", "8c", 0.2264, 0.1035, 0.3942], ["O", "8c", 0.0831, 0.597, 0.1014], ["O", "8c", 0.1177, 0.6864, 0.4663], ["O", "8c", 0.1186, 0.5338, 0.3132], ["O", "8c", 0.2075, 0.1656, 0.6769]], "relaxed_in": "PBE+D3", "starting_structure": "a calculated one from the Materials Project"}, "values": {"electronic_permittivity": 2.66, "static_permittivity": 4.9, "refractive_index": 1.631, "birefringence": 0.084, "lowest_optical_vibration_at_Γ_in_cm⁻¹": 88, "highest_vibration_at_Γ_without_the_longitudinal_shift_in_cm⁻¹": 3441, "highest_vibration_at_Γ_with_the_longitudinal_shift_in_cm⁻¹": 3442}, "notes_on_the_results": {"notes": ["Electronic permittivity ε∞, with the ions held: 2.80 along a, 2.53 along b and 2.65 along c, with a mean of 2.66. Well below the gap and above the vibrations, the mean gives a refractive index of 1.631, and the birefringence is 0.084.", "Born charges in e, as means over directions, with their range over an element's sites: Be +1.84 to +1.85, H +0.55, B +2.05, O −1.62 to −1.45.", "Static permittivity, with the ions free and the cell held: 5.21 along a, 4.52 along b and 4.88 along c, with a mean of 4.87. Of the 2.21 that the ions add to the mean, 0.46 comes from the vibration at 751 cm⁻¹ (kinetic energy 71% Be and 18% O) and 0.23 from that at 721 cm⁻¹ (64% Be and 34% O). The polar vibrations' mean frequency, weighted by what each adds and taken over inverse squares, is 690 cm⁻¹. That leaves out those under 282 cm⁻¹, which together add only 0.07.", "Optical vibrations at Γ, without the longitudinal shift, run from 88 to 3441 cm⁻¹, and number 189. The lowest one's kinetic energy is 72% O, 15% Be and 12% B, and the highest one's 94% H. With the field that a long polar wave brings, the highest frequency in any direction is 3442 cm⁻¹."]}, "run_times": {"this_calculation": ["Our DFT code, PBE+D3 DFPT Γ-point phonons, permittivity and Born charges with their ground state (64 atoms, 20 k-points): 10 min on 16 vCPUs (AMD EPYC)."]}}